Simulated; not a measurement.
{"formula": "ScMgIrSn", "space_group": "F-43m", "property": "band gap under pressure", "method": {"name": "r²SCAN, from cells of slightly less and more volume with the shape and atoms relaxed, at 0 K", "program": "dft", "known_error": "In our tests of r²SCAN on nine mostly stiff crystals without moments, the gap's dE/d ln V was on average 1.0 eV from the measured one and its dE/dP 7 meV per GPa, though a soft crystal's error per GPa can be many times that."}, "notes": ["The slopes leave out spin–orbit coupling, which can change them.", "The remaining notes are on the crystal's structure and ground state.", "In an intermetallic compound, boride, carbide or silicide of a transition metal, the gap in r²SCAN can be too wide as well as too narrow."], "caution": "Some of these results are doubtful; see the notes after them.", "structure": {"cell": {"a": 6.562}, "sites": [["Sc", "4a", 0, 0, 0], ["Mg", "4c", 0.25, 0.25, 0.25], ["Ir", "4d", 0.75, 0.75, 0.75], ["Sn", "4b", 0.5, 0.5, 0.5]], "relaxed_in": "r²SCAN", "starting_structure": "a calculated one from the Open Quantum Materials Database"}, "values": {"gap_slope_with_pressure_meV_per_GPa": null, "gap_slope_with_log_volume_eV": null, "least_direct_gap_slope_with_log_volume_eV": -3.38, "hydrostatic_bulk_modulus_GPa": 128}, "ground_state": {"method": "r²SCAN", "program": "dft", "energy_above_hull_meV_per_atom": 102, "band_gap_eV": 0.84, "band_gap_with_spin_orbit_eV": 0.85, "magnetic_order": "none"}, "notes_on_the_results": {"notes": ["With 2% less and more volume (steps of 0.02 in ln V), and the shape and atoms relaxed, the pressure changes by +2.68 and −2.45 GPa, which is a bulk modulus of 128 GPa.", "The r²SCAN gap changes by +65 meV when squeezed and by −74 meV when stretched. Those make no single slope, as the bottom of the conduction bands moves to another k-point when squeezed. The squeezed side alone gives a dE/d ln V of −3.27 eV and the stretched side −3.72, and neither counts as a result.", "The least direct gap changes by +67 meV when squeezed and by −68 meV when stretched, so its dE/d ln V is −3.38 eV and its dE/dP is 26.3 meV per GPa."]}, "run_times": {"this_property": ["r²SCAN relaxation in a fixed cell, 3 runs (4 atoms, 8×8×8 k-mesh, 1 step): 5 to 7 s each on 4 vCPUs (Intel Xeon), summing to 18 s.", "r²SCAN single point with band energies, 3 runs (4 atoms, 7×7×7 k-mesh): from 3 s (bands at 22 k-points) to 5 s (bands at 34 k-points) on 4 vCPUs (Intel Xeon), summing to 12 s.", "Together these used 2.0 vCPU-minutes."]}}